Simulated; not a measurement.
{"formula": "Ca4InBi", "space_group": "P4/mmm", "property": "plasma frequency and Fermi velocity", "method": {"name": "r²SCAN", "program": "The DFT code and BoltzTraP2 26.3.1", "known_error": "In our tests on 28 metals, its plasma frequencies missed the measured ones by 13% in the median and were mostly too high, most of all in the magnets Fe and FeSn, at 1.7 and 2.6 times the measured."}, "notes": ["BoltzTraP2 interpolated the bands from 11034 irreducible k-points. The sums over the Fermi surface are at 300 K, without spin–orbit coupling. The plasma frequency is Drude's, unscreened. All electrons are taken to have one mean free path λ, which isn't calculated. Correlations that make electrons heavier are left out."], "caution": "Some of these results are doubtful; see the notes after them.", "values": {"plasma_frequency_eV": 0.3, "rms_fermi_velocity_1e5_m_per_s": 1.88, "resistivity_times_mean_free_path_1e-16_ohm_m2": null, "lowest_plasma_frequency_eV": 0.28, "highest_plasma_frequency_eV": 0.32, "resistivity_times_mean_free_path_along_best_axis_1e-16_ohm_m2": null, "resistivity_times_mean_free_path_along_worst_axis_1e-16_ohm_m2": null}, "structure": {"cell": {"a": 5.384, "c": 7.611}, "sites": [["Ca", "4i", 0, 0.5, 0.2372], ["In", "1a", 0, 0, 0], ["Bi", "1d", 0.5, 0.5, 0.5]], "relaxed_in": "r²SCAN", "starting_structure": "a calculated one from the Alexandria database"}, "ground_state": {"method": "r²SCAN", "program": "dft", "energy_above_hull_meV_per_atom": 32, "magnetic_order": "none"}, "notes_on_the_results": {"notes": ["The plasma frequency is 0.28 eV in the ab plane and 0.32 along c, with a root mean square of 0.30. On their own k-mesh, these sums have 0.036 states per eV and atom at the Fermi level.", "The resistivity times λ is 1100 × 10⁻¹⁶ Ω m² in the ab plane and 1400 along c, with a harmonic mean of 1200. A product of over 999 isn't given as a value, since it is only rough, and the k-mesh's noise can make it far too low.", "In this method it has few carriers, whose number rests on a slight overlap of the bands, so these figures are only rough.", "The remaining notes are on the crystal's structure and ground state.", "The ground state's bands, in r²SCAN, touch or overlap only slightly, and that functional can close a real gap."]}, "run_times": {"this_property": ["r²SCAN single point with band energies, 2 runs (6 atoms, 192 k-points): 21 s (bands at 48 k-points) and 21 s (bands at 100 k-points) on 4 vCPUs (Intel Xeon).", "r²SCAN single point with band energies, 15 runs (6 atoms, 192 k-points): from 5 s (bands at 245 k-points) to 58 s (bands at 2,758 k-points) on 16 vCPUs, summing to 4.3 min.", "BoltzTraP2, band interpolation and Boltzmann transport, 5 runs (6 atoms, 4 bands): from 2 s (48 irreducible k-points) to 13 s (1,521 irreducible k-points) on 4 vCPUs, summing to 24 s.", "BoltzTraP2, band interpolation and Boltzmann transport, 2 runs (6 atoms, 4 bands): 92 s (4,059 irreducible k-points) and 10 min (11,034 irreducible k-points) on 32 vCPUs.", "Together these used 7.6 vCPU-hours."]}}